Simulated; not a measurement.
{"formula": "C20H10N4O2", "space_group": "P-1", "property": "band gap under pressure", "method": {"name": "r²SCAN+rVV10, from cells of slightly less and more volume with the shape and atoms relaxed, at 0 K", "program": "dft", "known_error": "In our tests of r²SCAN on nine mostly stiff crystals without moments, the gap's dE/d ln V was on average 1.0 eV from the measured one and its dE/dP 7 meV per GPa, though a soft crystal's error per GPa can be many times that."}, "notes": ["Its molecules, chains or layers are only weakly bound to one another, so the modulus, and any slope per GPa, is rough."], "caution": "Some of these results are doubtful; see the notes after them.", "structure": {"cell": {"a": 3.645, "b": 6.622, "c": 14.704, "alpha": 91.37, "beta": 97.24, "gamma": 94.98}, "sites": [["C", "2i", -0.0158, 0.0622, 0.1779], ["C", "2i", 0.0064, 0.3004, 0.3065], ["C", "2i", 0.0448, 0.6553, 0.5996], ["C", "2i", 0.0752, 0.8965, 0.7327], ["C", "2i", 0.0563, 0.5181, 0.456], ["C", "2i", 0.1189, 0.2148, 0.1247], ["C", "2i", 0.1416, 0.4559, 0.2533], ["C", "2i", 0.1929, 0.4124, 0.1628], ["C", "2i", 0.2371, 0.7213, 0.4587], ["C", "2i", 0.3207, 0.5716, 0.1081], ["H", "2i", 0.0788, 0.0897, 0.8518], ["H", "2i", 0.1821, 1.0188, 0.693], ["H", "2i", 0.1683, 0.1841, 0.0549], ["H", "2i", 0.2074, 0.6088, 0.2826], ["H", "2i", 0.345, 0.9357, 0.5701], ["O", "2i", 0.3884, 0.8216, 0.4015], ["N", "2i", 0.2135, 0.7966, 0.5473], ["N", "2i", 0.4214, 0.7019, 0.0637]], "relaxed_in": "r²SCAN+rVV10", "starting_structure": "a measured one from the Crystallography Open Database"}, "values": {"gap_slope_with_pressure_meV_per_GPa": -64.0, "gap_slope_with_log_volume_eV": 1.01, "least_direct_gap_slope_with_log_volume_eV": 0.98, "hydrostatic_bulk_modulus_GPa": 15.8}, "ground_state": {"method": "r²SCAN+rVV10", "program": "dft", "energy_above_hull_meV_per_atom": 253, "band_gap_eV": 1.32, "magnetic_order": "none"}, "notes_on_the_results": {"notes": ["With 2% less and more volume (steps of 0.02 in ln V), and the shape and atoms relaxed, the pressure changes by +0.34 and −0.29 GPa, which is a bulk modulus of 15.8 GPa. Each 1% of volume changes a by 0.45%, b by 0.40% and c by 0.18%, and the angles too.", "The r²SCAN+rVV10 gap changes by −21 meV when squeezed and by +20 meV when stretched, so dE/d ln V is 1.01 eV and dE/dP is −64.0 meV per GPa.", "The least direct gap changes by −20 meV when squeezed and by +19 meV when stretched, so its dE/d ln V is 0.98 eV and its dE/dP is −61.9 meV per GPa.", "A slope of under 1 eV in the volume is within the method's error, so even its sign is unsure.", "The remaining notes are on the crystal's structure and ground state.", "Its volume ends 5% smaller than in the measured structure from which it began. The calculation leaves out thermal and zero-point expansion.", "In our tests on crystals of molecules, so narrow a gap in r²SCAN+rVV10 was typically 25 to 40% narrower than HSE06's, which may itself be too narrow."]}, "run_times": {"this_property": ["r²SCAN+rVV10 relaxation in a fixed cell, 11 runs (36 atoms, 120 k-points): from 19 s (5 steps) to 65 s (4 steps) on 16 vCPUs, summing to 6.5 min.", "r²SCAN+rVV10 single point with band energies, 3 runs (36 atoms): from 8 s (32 k-points, bands at 53 k-points) to 17 s (30 k-points, bands at 64 k-points) on 16 vCPUs, summing to 36 s.", "Together these used 1.9 vCPU-hours."]}}